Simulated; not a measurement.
{"formula": "RbHf2(PO4)3", "space_group": "R-3c", "property": "spin–orbit splittings at the band edges", "method": {"name": "r²SCAN with spin–orbit coupling", "program": "dft", "known_error": "In our tests on 11 semiconductors with no atom heavier than tellurium, r²SCAN's split-off energies were typically 5% under the measured ones (in Carrier and Wei, arXiv:cond-mat/0403409), while its gaps are usually too narrow, and its spin splittings have had only one test against measurement (Sakano et al., arXiv:1205.3005)."}, "notes": ["The bands, and so the gap, were made self-consistent with spin–orbit coupling, with no atom moved.", "The crystal has an inversion, which with time reversal keeps every level twofold, so no band's spins are split.", "Coordinates of k are in the reciprocal axes of the conventional cell.", "The remaining notes are on the crystal's structure and ground state.", "The gap in r²SCAN is typically 20 to 30% too narrow, by our tests."], "structure": {"cell": {"a": 8.658, "c": 24.414}, "sites": [["Rb", "6b", 0, 0, 0], ["Hf", "12c", 0, 0, 0.1513], ["P", "18e", 0.2847, 0, 0.25], ["O", "36f", 0.0262, 0.2011, 0.9001], ["O", "36f", 0.0562, 0.2145, 0.2008]], "relaxed_in": "r²SCAN", "starting_structure": "a calculated one from the Materials Cloud three-dimensional crystals database, as copied in the data set Massive Atomic Diversity"}, "values": {"r²SCAN_gap_without_the_coupling_eV": 5.84, "r²SCAN_gap_with_the_coupling_eV": 5.8, "valence_top_at": "Γ", "conduction_bottom_at": "near k = (0, 0, 0.75)", "valence_spin_splitting_meV": 0, "valence_spin_splitting_coefficient_α_eV_Å": 0, "conduction_spin_splitting_meV": 0, "conduction_spin_splitting_coefficient_α_eV_Å": 0}, "ground_state": {"method": "r²SCAN", "program": "dft", "energy_above_hull_meV_per_atom": 0, "magnetic_order": "none"}, "notes_on_the_results": {"notes": ["Without the coupling, neither edge is a threefold level that lies clear of the other bands, so no split-off energy is given."]}, "run_times": {"this_property": ["r²SCAN+SOC single point with band energies (36 atoms, 25 k-points, with a search for the band edges over many further k-points): 29 s on 16 vCPUs (AMD EPYC)."]}}